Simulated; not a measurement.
{"formula": "ZnBr2", "space_group": "I4_1/acd", "property": "relaxed structure and ground state", "method": {"name": "r²SCAN", "program": "dft", "in_general": "The crystal is relaxed with density functional theory in a plane-wave PAW code, using r²SCAN, a meta-GGA functional, with spin. DFT starts from a learned potential's guess (PET-MAD or PET-OMat) where that lies near the starting structure, and from the starting structure too where the guess goes far. A few collinear magnetic orders are tried wherever a moment survives, and the relaxation keeps the starting symmetry unless such an order lowers it. All this is at 0 K, for perfectly ordered crystals, without zero-point energy, spin–orbit coupling, a Hubbard U or long-range dispersion forces."}, "structure": {"origin_choice": 2, "cell": {"a": 11.79, "c": 21.578}, "sites": [["Zn", "32g", 0.1043, 0.1247, 0.312], ["Br", "16d", 0, 0.25, 0.006], ["Br", "16e", 0.222, 0, 0.25], ["Br", "32g", 0.0198, 0.0109, 0.8756]], "relaxed_in": "r²SCAN", "starting_structure": "a measured one from the Crystallography Open Database", "before_relaxation": {"space_group": "I4_1/acd", "origin_choice": 2, "cell": {"a": 11.389, "c": 21.773}, "sites": [["Zn", "32g", 0.1112, 0.1243, 0.3123], ["Br", "16d", 0, 0.25, 0.0043], ["Br", "16e", 0.2366, 0, 0.25], ["Br", "32g", 0.0135, 0.0028, 0.8754]]}}, "values": {"volume_Å3_per_atom": 31.24, "density_g_per_cm3": 3.99, "formation_energy_eV_per_atom": -1.044, "cohesive_energy_eV_per_atom": 2.42, "band_gap_eV": 3.97, "least_direct_gap_eV": 3.97, "magnetic_order": "none"}, "measured": ["Measured at an unlisted temperature: a = 11.389 Å and c = 21.773 Å (Zeitschrift für Kristallographie 166, 189, 1984; COD 8104393). The relaxed volume is 6.2% larger. In the measured cell, the relaxed fractional coordinates put every atom within 0.17 Å of its measured place."], "notes_on_the_results": {"notes": ["Relaxed ZnBr₂: space group I4_1/acd, 48 atoms in the primitive cell, 31.24 Å³ per atom, 3.99 g/cm³", "Neighbours: Zn has 4 Br (1 at 2.41, 2 at 2.42 and 1 at 2.43 Å) [ZnBr₄ tetrahedron, angles 104 to 112°]. Br1 has 2 Zn at 2.42 Å (105° apart). Br2 has 2 Zn at 2.42 Å (110° apart). Br3 has 2 Zn at 2.41 and 2.43 Å (105° apart). The shortest Zn–Zn distance is 3.84 Å.", "DFT ends in this structure both from the starting structure and from a learned potential's guess.", "Formation energy: −1.044 eV per atom, from hcp Zn (space group P6_3/mmc) and solid Br₂ (space group Cmce).", "Magnetism: no moments survive from a start with parallel spins.", "Band gap (r²SCAN): 3.97 eV, direct, at Γ."]}, "run_times": {"this_calculation": ["The learned potential PET-MAD, first guess at the structure, which DFT may not use (48 atoms): 23 s on 4 vCPUs (AMD EPYC).", "r²SCAN single point, 3 runs (48 atoms): from 30 s (2×2×2 k-mesh, spin-polarised) to 33 s (32 k-points) on 16 vCPUs (Intel Xeon), summing to 93 s.", "r²SCAN relaxation, 2 runs (48 atoms, 5 steps): 24 s (2×2×2 k-mesh) and 43 s (9 k-points) on 16 vCPUs (Intel Xeon).", "r²SCAN single point with band energies, 2 runs (48 atoms, 2×2×2 k-mesh): 12 s (bands at 3 k-points) and 28 s (bands at 20 k-points) on 16 vCPUs.", "Together these used 55 vCPU-minutes."]}}